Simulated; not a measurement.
{"material": "amorphous Fe₃₉Co₃₁B₂₀Cr₁₀", "nominal_atomic_percent": {"B": 20.0, "Co": 31.0, "Cr": 10.0, "Fe": 39.0}, "how_its_cells_were_made": "The learned potential PET-OMat-S 1.0 cooled 4 melts of about 100 atoms (starting temperature 2700 to 3000 K) at 73 to 83 K/ps, with its pressure corrected to DFT's, to 45% of their starting temperature, and then to 300 K in a few ps. VASP, in r²SCAN at one k-point, with collinear spin from a ferromagnetic start, then relaxed each glass's atoms and volume at 0 K. So fast a quench leaves more disorder than a real glass has, and the composition may really crystallise or unmix.", "cell": "Number 1 of 2. One cell's values scatter about the glass's.", "atoms_in_the_cell": {"B": 20, "Co": 32, "Cr": 10, "Fe": 40}, "structure": {"method": "A learned potential's quench, relaxed in r²SCAN by VASP.", "cubic_cell_side_angstrom": 10.209, "positions_angstrom": {"B": [[0.54, 6.38, 4.81], [6.27, 8.35, 6.62], [9.12, 6.92, 8.98], [5.5, 2.29, 3.03], [8.66, 0.53, 4.38], [6.8, 5.45, 4.56], [1.62, 4.17, 6.37], [0.49, 2.75, 6.49], [7.35, 8.4, 1.51], [3.92, 4.96, 9.16], [0.96, 5.9, 6.55], [1.38, 10.18, 3.75], [10.08, 3.49, 3.67], [8.1, 1.88, 0.95], [4.01, 5.36, 2.96], [3.0, 7.99, 1.71], [1.61, 10.02, 7.18], [8.57, 0.45, 6.2], [5.66, 0.47, 3.38], [3.65, 10.16, 6.57]], "Co": [[2.5, 9.41, 5.23], [0.01, 1.42, 3.23], [4.4, 1.19, 1.76], [2.45, 1.62, 6.41], [6.8, 6.4, 6.48], [7.16, 6.57, 2.62], [5.32, 8.71, 2.34], [3.19, 0.59, 8.43], [4.55, 2.91, 8.97], [0.86, 6.95, 8.47], [8.04, 8.74, 5.79], [0.95, 3.29, 10.14], [7.51, 7.98, 8.22], [8.97, 2.42, 5.18], [7.8, 0.78, 9.54], [9.15, 6.48, 6.96], [7.49, 6.78, 0.2], [0.89, 1.49, 8.23], [8.67, 3.28, 9.57], [0.0, 5.61, 2.87], [9.8, 5.52, 0.23], [9.8, 9.19, 3.87], [6.2, 2.55, 0.8], [6.81, 0.88, 5.24], [1.51, 3.82, 2.22], [9.24, 7.64, 2.16], [7.71, 4.67, 1.28], [2.62, 8.36, 7.65], [1.43, 9.47, 9.46], [3.79, 7.35, 3.68], [10.12, 4.57, 5.38], [1.99, 5.27, 9.85]], "Cr": [[9.04, 8.76, 10.19], [9.49, 3.26, 1.66], [3.77, 3.83, 1.0], [0.38, 0.62, 5.62], [8.85, 10.18, 1.85], [9.68, 9.47, 7.83], [0.42, 8.24, 6.06], [7.6, 1.98, 3.04], [5.42, 6.66, 8.72], [6.13, 3.21, 5.05]], "Fe": [[2.45, 5.98, 1.86], [5.33, 0.82, 9.46], [7.76, 5.27, 8.57], [6.08, 8.71, 10.03], [1.13, 9.67, 1.63], [10.09, 1.13, 0.08], [2.44, 3.31, 8.24], [2.55, 1.58, 0.14], [3.77, 3.38, 3.46], [4.05, 1.32, 4.55], [3.64, 3.54, 5.95], [4.48, 7.29, 6.42], [6.75, 2.7, 8.19], [2.22, 1.59, 2.48], [3.29, 9.65, 3.04], [0.99, 7.42, 0.68], [0.09, 4.4, 8.01], [8.71, 6.8, 4.49], [1.56, 2.72, 4.62], [7.91, 4.38, 6.26], [5.01, 1.54, 6.91], [4.87, 9.14, 7.95], [8.23, 4.36, 3.7], [6.95, 0.04, 7.5], [3.28, 7.27, 9.74], [6.11, 7.42, 4.49], [5.89, 4.38, 2.72], [5.33, 4.58, 7.37], [5.12, 9.47, 5.19], [3.73, 9.47, 0.44], [4.71, 5.42, 4.95], [1.4, 7.76, 3.32], [7.34, 9.28, 3.52], [2.41, 7.07, 5.56], [6.58, 0.26, 1.39], [2.93, 5.65, 7.46], [8.94, 1.92, 7.6], [5.02, 6.54, 1.32], [2.19, 5.13, 4.28], [5.91, 4.65, 10.02]]}}, "density": {"method": "The volume that VASP's r²SCAN gave after the learned potential's quench.", "known_error": "Against 31 measured amorphous metals it was 3% high on average, and its root-mean-square error in a change was 9%.", "g_per_cm3": 7.58}}